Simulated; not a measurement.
{"formula": "C20H30N2O6P2", "space_group": "P-1", "property": "spin–orbit splittings at the band edges", "method": {"name": "r²SCAN with spin–orbit coupling", "program": "dft", "known_error": "In our tests on 11 semiconductors with no atom heavier than tellurium, r²SCAN's split-off energies were typically 5% under the measured ones (in Carrier and Wei, arXiv:cond-mat/0403409), while its gaps are usually too narrow, and its spin splittings have had only one test against measurement (Sakano et al., arXiv:1205.3005)."}, "notes": ["The bands, and so the gap, were made self-consistent with spin–orbit coupling, with no atom moved.", "The crystal has an inversion, which with time reversal keeps every level twofold, so no band's spins are split.", "Coordinates of k are in the reciprocal axes of the conventional cell.", "The remaining notes are on the crystal's structure and ground state.", "In a crystal of molecules, the gap in r²SCAN+rVV10 was typically 35 to 45% narrower than by G₀W₀ in our tests."], "values": {"r²SCAN_gap_without_the_coupling_eV": 3.63, "r²SCAN_gap_with_the_coupling_eV": 3.63, "valence_top_at": "zone-boundary point k = (0, 0.5, −0.5)", "conduction_bottom_at": "zone-boundary point k = (0, 0.5, −0.5)", "valence_spin_splitting_meV": 0, "valence_spin_splitting_coefficient_α_eV_Å": 0, "conduction_spin_splitting_meV": 0, "conduction_spin_splitting_coefficient_α_eV_Å": 0}, "structure": {"cell": {"a": 7.244, "b": 8.343, "c": 9.474, "alpha": 95.02, "beta": 96.85, "gamma": 106.81}, "sites": [["C", "2i", 0.0016, 0.195, 0.2286], ["C", "2i", 0.0834, 0.8711, 0.3791], ["C", "2i", 0.0916, 0.7682, 0.2583], ["C", "2i", 0.1552, 0.9184, 0.8861], ["C", "2i", 0.2724, 0.7547, 0.2327], ["C", "2i", 0.2679, 0.5227, 0.5884], ["C", "2i", 0.2891, 0.6417, 0.1065], ["C", "2i", 0.3885, 0.5722, 0.7349], ["C", "2i", 0.4142, 0.9495, 0.4476], ["C", "2i", 0.4362, 0.8482, 0.3293], ["H", "2i", 0.0497, 0.7955, 0.6682], ["H", "2i", 0.0401, 0.2979, 0.8158], ["H", "2i", 0.0555, 0.1153, 0.598], ["H", "2i", 0.1289, 0.1496, 0.2431], ["H", "2i", 0.1057, 0.9151, 0.9905], ["H", "2i", 0.1193, 0.5238, 0.5971], ["H", "2i", 0.1759, 0.6322, 0.016], ["H", "2i", 0.19, 0.0488, 0.8633], ["H", "2i", 0.2889, 0.8822, 0.893], ["H", "2i", 0.2629, 0.3961, 0.5439], ["H", "2i", 0.3286, 0.4877, 0.8112], ["H", "2i", 0.3277, 0.6099, 0.5143], ["H", "2i", 0.4014, 0.7014, 0.7782], ["H", "2i", 0.4311, 0.6866, 0.07], ["H", "2i", 0.4194, 0.1565, 0.6853], ["P", "2i", 0.2684, 0.4282, 0.1383], ["O", "2i", 0.0636, 0.3678, 0.1921], ["O", "2i", 0.2931, 0.3241, 0.0116], ["O", "2i", 0.4158, 0.4353, 0.278], ["N", "2i", 0.2396, 0.9601, 0.4727]], "relaxed_in": "r²SCAN+rVV10", "starting_structure": "a measured one from the Crystallography Open Database"}, "ground_state": {"method": "r²SCAN+rVV10", "program": "dft", "energy_above_hull_meV_per_atom": 168, "magnetic_order": "none"}, "notes_on_the_results": {"notes": ["Without the coupling, neither edge is a threefold level that lies clear of the other bands, so no split-off energy is given.", "The remaining notes are on the crystal's structure and ground state.", "Its volume ends 5% smaller than in the measured structure from which it began. The calculation leaves out thermal and zero-point expansion."]}, "run_times": {"this_property": ["r²SCAN single point, 2 runs (60 atoms): 6 s (24 k-points) and 19 s (75 k-points) on 16 vCPUs (AMD EPYC).", "r²SCAN single point with band energies, 2 runs (60 atoms, 24 k-points): 12 s (bands at 25 k-points) and 29 s (bands at 107 k-points) on 16 vCPUs (AMD EPYC).", "r²SCAN+SOC single point with band energies (60 atoms, 24 k-points, with a search for the band edges over many further k-points): 28 s on 16 vCPUs (AMD EPYC).", "Together these used 25 vCPU-minutes."]}}